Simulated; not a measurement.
{"formula": "PrAs", "space_group": "Fm-3m", "property": "relaxed structure and ground state", "method": {"name": "PBE0", "program": "our DFT code", "in_general": "The crystal is relaxed with density functional theory in our DFT code, a plane-wave PAW code, using PBE0, a hybrid functional with a quarter of exact exchange, with spin. DFT starts from a learned potential's guess (PET-MAD or PET-OMat) where that lies near the starting structure, and from the starting structure too where the guess goes far. A few collinear magnetic orders are tried wherever a moment survives, and the relaxation keeps the starting symmetry unless such an order lowers it. All this is at 0 K, for perfectly ordered crystals, without zero-point energy, spin–orbit coupling, a Hubbard U or long-range dispersion forces. Here r²SCAN relaxes each crystal first and searches its magnetic orders. PBE0 then relaxes it again on a coarser k-mesh, and its energy is corrected to the usual mesh by the change that r²SCAN shows between the two. In HSE06, where we tested it, that leaves an error of about 2 meV per atom in an insulator, and up to 20 in a metal. Where both functionals give a crystal no moments and a gap of over 0.15 eV, and r²SCAN shows that the coarser mesh displaces its structure, that is corrected in the same way.", "caveats": ["Holding 4f in the core can leave false steps in formation energy against La and Lu, which keep it in the valence. We haven't measured them in PBE0. A frozen 4f shell overstates the lanthanides' contraction. In our r²SCAN tests against measured cells, insulators' volumes were typically 2% too large with Pr or Nd and 1 to 2% too small with Dy to Tm, against 0.5% too large with Y, La or Lu.", "Our PAW files hold the 4f electrons of Pr in the core, as those of a trivalent ion, so its 4f moments and levels are left out unless a method treats that shell by name."]}, "notes": ["Pr is calculated as trivalent, with its 4f electrons held in the core, so their moment and levels are left out. Its PAW file is pslibrary's, regenerated by Quantum ESPRESSO 7.5's atomic code with an added f projector that was set by agreement with VASP.", "Holding 4f in the core can leave false steps in formation energy against La and Lu, which keep it in the valence. We haven't measured them in PBE0. A frozen 4f shell overstates the lanthanides' contraction. In our r²SCAN tests against measured cells, insulators' volumes were typically 2% too large with Pr or Nd and 1 to 2% too small with Dy to Tm, against 0.5% too large with Y, La or Lu.", "PBE0 began from r²SCAN's result, and ran on a coarser k-mesh. Its energy is corrected to the usual mesh by the change that r²SCAN shows between the two, which in a metal leaves it uncertain by 5 to 20 meV per atom."], "caution": "Some of these results are doubtful; see the notes after them.", "structure": {"cell": {"a": 6.082}, "sites": [["Pr", "4a", 0, 0, 0], ["As", "4b", 0.5, 0.5, 0.5]], "relaxed_in": "PBE0", "starting_structure": "a measured one from the Crystallography Open Database", "before_relaxation": {"space_group": "Fm-3m", "cell": {"a": 5.997}, "sites": [["Pr", "4a", 0, 0, 0], ["As", "4b", 0.5, 0.5, 0.5]]}}, "values": {"volume_Å3_per_atom": 28.12, "density_g_per_cm3": 6.37, "formation_energy_eV_per_atom": -1.767, "magnetic_order_without_4f_moments": "none"}, "measured": ["Measured at an unlisted temperature: a = 5.997 Å (Wyckoff, Crystal Structures, volume 1, 1963; COD 9008698). The relaxed volume is 4.3% larger."], "notes_on_the_results": {"notes": ["Relaxed PrAs: space group Fm-3m, 2 atoms in the primitive cell, 28.12 Å³ per atom, 6.37 g/cm³", "Neighbours: Pr has 6 As at 3.04 Å [PrAs₆ octahedron]. As has 6 Pr at 3.04 Å.", "Formation energy: −1.767 eV per atom, from double hcp Pr (space group P6_3/mmc) and grey As (space group R-3m).", "Magnetism: no moments. Pr's 4f moment is left out, since its 4f electrons are held in the core. No lower state with moments came from a search in r²SCAN.", "r²SCAN had relaxed the crystal to 28.28 Å³ per atom.", "Band gap (PBE0): not settled. The run ends with no gap, but an unscreened hybrid keeps a slight overlap of bands that its start had, so a gap of a few tenths of an eV isn't ruled out."]}, "run_times": {"this_calculation": ["Our DFT code, r²SCAN single point, 6 runs (2 atoms): from 1 s (1,024 k-points, light settings) to 7 s (16×16×16 k-mesh) on 4 vCPUs, summing to 21 s.", "Our DFT code, r²SCAN relaxation, 2 runs (2 atoms, 4 steps): 7 s (12×12×12 k-mesh) and 8 s (16×16×16 k-mesh) on 4 vCPUs (AMD EPYC).", "Our DFT code, PBE0 relaxation (2 atoms, 9×9×9 k-mesh, 4 steps): 2.8 min on 16 vCPUs (Intel Xeon).", "Together these used 47 vCPU-minutes."]}}